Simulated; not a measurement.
{"formula": "LiIO3", "space_group": "P6_3", "property": "the electronic and static permittivities, Born charges and optical vibrations at Γ", "method": {"name": "the dielectric response, starting from the crystal as relaxed in HSE06+D3", "program": "our DFT code", "run_in": "HSE06+D3", "as_run": ["Our DFT code calculated the response to a field and the vibrations at Γ by perturbation theory in HSE06+D3, for the relaxed crystal. The force constants come from a coarser k-mesh than usual, and are corrected by the change that r²SCAN shows between the two."], "by_quantity": ["birefringence: HSE06+D3, of the electrons alone, at long wavelengths; in size", "refractive index: HSE06+D3, of the electrons alone, at long wavelengths"], "in_general": "Perturbation theory gives the electronic permittivity and, except in most magnets, the Born charges. Where it can't take the ground state's functional, another stands in. Harmonic vibrations give the ions' part. Against measurements, r²SCAN's electronic permittivity was typically 5% off (HSE06's 2%), at worst 31% high or 66% low, and the top frequency 3%. Across 120 crystals, r²SCAN's static permittivity was typically 4% off below 20, and 21% above. Our DFT code gives the electrons' response and force constants. A repeat uses VASP. Our own scripts take slopes where runs give only forces or Berry phases, impose symmetry and sum rules, find the modes, and apply Gonze and Lee's formulas."}, "notes": ["Our DFT code calculated the response to a field and the vibrations at Γ by perturbation theory in HSE06+D3, for the relaxed crystal. The force constants come from a coarser k-mesh than usual, and are corrected by the change that r²SCAN shows between the two."], "values": {"electronic_permittivity": 3.44, "static_permittivity": 7.7, "refractive_index": 1.855, "birefringence": 0.129, "lowest_optical_vibration_at_Γ_in_cm⁻¹": 114, "highest_vibration_at_Γ_without_the_longitudinal_shift_in_cm⁻¹": 852, "highest_vibration_at_Γ_with_the_longitudinal_shift_in_cm⁻¹": 870}, "structure": {"cell": {"a": 5.392, "c": 5.001}, "sites": [["Li", "2a", 0, 0, 0], ["I", "2b", "1/3", "2/3", 0.0671], ["O", "6c", 0.0868, 0.7449, 0.2393]], "relaxed_in": "HSE06+D3", "starting_structure": "a measured one from the Crystallography Open Database"}, "notes_on_the_results": {"notes": ["Electronic permittivity ε∞, with the ions held: 3.60 in the plane of a and b and 3.12 along c, with a mean of 3.44. Well below the gap and above the vibrations, the mean gives a refractive index of 1.855, and the birefringence is 0.129, with the lower index for a field along c.", "Born charges in e, as means over directions: Li +1.30 (principal values +1.08, +1.42 and +1.42), I +3.68 (principal values +3.24, +3.90 and +3.90), O −1.66 (principal values −2.65, −1.39 and −0.96). For a shift and a field along c they are +1.08, +3.24 and −1.44.", "Static permittivity, with the ions free and the cell held: 8.30 in the plane of a and b and 6.44 along c, with a mean of 7.68. Of the 4.24 that the ions add to the mean, 1.40 comes from the vibration at 346 cm⁻¹ (kinetic energy 85% O), 0.94 from that at 364 cm⁻¹ (87% Li) and 0.83 from that at 369 cm⁻¹ (74% O, 13% Li and 13% I). The lowest vibration that adds 0.1 or more is at 191 cm⁻¹ (92% O), and adds 0.32. The polar vibrations' mean frequency, weighted by what each adds and taken over inverse squares, is 337 cm⁻¹. That leaves out those under 191 cm⁻¹, which together add only 0.07.", "Optical vibrations at Γ, without the longitudinal shift, run from 114 to 852 cm⁻¹, and number 27. The lowest one's kinetic energy is 69% I and 27% O, and the highest one's 93% O. With the field that a long polar wave brings, the highest frequency in any direction is 870 cm⁻¹, and that vibration's kinetic energy is 85% O and 13% I."]}, "run_times": {"this_calculation": ["Our DFT code, HSE06+D3 DFPT Γ-point phonons with their ground state (10 atoms, 36 k-points): 3.2 min on 16 vCPUs (AMD EPYC).", "Our DFT code, r²SCAN DFPT Γ-point phonons with their ground state (10 atoms, 36 k-points): 70 s on 4 vCPUs (Intel Xeon).", "Our DFT code, r²SCAN DFPT Γ-point phonons with their ground state (10 atoms, 5×5×5 k-mesh): 55 s on 16 vCPUs (AMD EPYC).", "Our DFT code, HSE06 single point (10 atoms, 3×3×3 k-mesh): 8 s on 16 vCPUs (AMD EPYC).", "Our DFT code, HSE06 DFPT permittivity and Born charges with their ground state (10 atoms, 3×3×3 k-mesh, 4×4×4 k-mesh for the field's response in a reduced basis, 8×8×8 k-mesh for the sum of the electric susceptibility, 3×3×3 k-mesh for the exact exchange in that response): 19 min on 16 vCPUs (Intel Xeon).", "Together these used 6.3 vCPU-hours."]}}